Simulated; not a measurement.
{"formula": "Rb8OBr3Cl3", "space_group": "R-3m", "property": "relaxed structure and formation energy", "method": {"name": "r²SCAN+rVV10", "program": "dft"}, "notes": ["A learned potential took the relaxation's first steps, and DFT finished it. No distortion of lower symmetry was looked for, except any that an order of spins or orbitals brings, so the crystal may be unstable against one.", "The hull is built from a list of measured and predicted phases of these elements, in the same method. Most of those were relaxed by a learned potential and then loosely by DFT, which in a few left the potential's cell as it was.", "A label such as Rb1 counts that element's sites, in the structure's order.", "The formation energy is relative to bcc Rb, O₂ molecules, solid Br₂ and Cl₂ molecules.", "Our list of phases has no other structure of this formula, so none was compared.", "The gap in r²SCAN+rVV10 is typically 20 to 30% too narrow, by our tests."], "structure": {"cell": {"a": 9.295, "c": 23.417}, "sites": [["Rb", "6c", 0, 0, 0.2543], ["Rb", "18h", 0.1408, 0.8592, 0.0668], ["O", "3a", 0, 0, 0], ["Br", "9d", 0.5, 0, 0.5], ["Cl", "9e", 0.5, 0, 0]], "relaxed_in": "r²SCAN+rVV10", "before_relaxation": {"source": "a calculated one from the Alexandria database", "space_group": "R-3m", "cell": {"a": 9.524, "c": 23.905}, "sites": [["Rb", "6c", 0, 0, 0.2542], ["Rb", "18h", 0.1401, 0.8599, 0.0668], ["O", "3a", 0, 0, 0], ["Br", "9d", 0.5, 0, 0.5], ["Cl", "9e", 0.5, 0, 0]]}}, "values": {"formation_energy_eV_per_atom": -1.917, "energy_above_hull_meV_per_atom": 27, "cohesive_energy_eV_per_atom": 3.11, "band_gap_eV": 1.9, "gap_is_direct": true, "least_direct_gap_eV": 1.9, "density_g_per_cm3": 2.97, "volume_Å3_per_atom": 38.93, "magnetic_order": "none", "dimensions_of_bonding": 3, "is_polar": false, "nearest_neighbours_Å": {"Rb–O": 2.75, "Rb–Cl": 3.26, "Rb–Br": 3.38}, "neighbours": {"Rb1": "3 Cl at 3.26 Å and 3 Br at 3.38 Å [RbCl₃Br₃ octahedron]", "Rb2": "1 O at 2.75 Å, 2 Cl at 3.31 Å and 2 Br at 3.42 Å [RbOCl₂Br₂ square pyramid]", "O": "6 Rb at 2.75 Å", "Br": "6 Rb (2 at 3.38 and 4 at 3.42 Å)", "Cl": "6 Rb (2 at 3.26 and 4 at 3.31 Å)"}, "shortest_distances_of_other_pairs_Å": {"Rb–Rb": 3.87}, "lowest_mixture_of_other_formulas": [{"formula": "Rb6OBr4", "space_group": "R-3c", "share_of_atoms": 0.55, "formation_energy_eV_per_atom": -1.77, "structure_is_from": "the Materials Project"}, {"formula": "RbCl", "space_group": "Pm-3m", "share_of_atoms": 0.267, "formation_energy_eV_per_atom": -2.282, "structure_is_from": "the Materials Project"}, {"formula": "Rb6OCl4", "space_group": "R-3c", "share_of_atoms": 0.183, "formation_energy_eV_per_atom": -1.976, "structure_is_from": "the Materials Project"}], "energy_above_that_mixture_meV_per_atom": 27}, "notes_on_the_results": {"notes": ["The RbCl in the mixture lies 5 meV per atom below its usual form, which is in space group Fm-3m (COD 9009736).", "No moments survive from a start with parallel spins.", "The band gap is direct, at Γ."], "on_the_method": {"known_error": "On compounds with a large volume per atom in our tests, it missed measured formation enthalpies by 0.06 eV per atom and volumes by 1.7% on average. Its competing phases and elements may have used any of our builds. Put on one zero, their energies agreed within 0.13 meV per atom in nine of ten, but about one magnetic run in fifty ended in another state."}}, "run_times": {"relaxation_and_ground_state": ["The learned potential PET-MAD, first guess at the structure, which DFT may not use (15 atoms): 13 s on 4 vCPUs (AMD EPYC).", "r²SCAN+rVV10 single point (15 atoms, 16 k-points, spin-polarised): 10 s on 4 vCPUs (AMD EPYC).", "r²SCAN+rVV10 relaxation (15 atoms, 16 k-points, 5 steps): 13 s on 4 vCPUs (AMD EPYC).", "r²SCAN+rVV10 relaxation (15 atoms, 4×4×4 k-mesh, 2 steps): 10 s on 16 vCPUs (AMD EPYC).", "r²SCAN+rVV10 single point with band energies (15 atoms, 16 k-points, bands at 30 k-points): 6 s on 16 vCPUs (AMD EPYC).", "r²SCAN+rVV10 single point with band energies (15 atoms, 16 k-points, bands at 4 k-points): 8 s on 4 vCPUs (AMD EPYC).", "Together these used 7.2 vCPU-minutes."]}}